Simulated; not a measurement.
{"series": "dissociative adsorption, as the crystal changes (reaction: Si₂H₆(g) → SiH₃* + SiH₃*; face: (111)A-2×2; cover of the other sites: none; site: two bonded surface atoms)", "what_changes": "the crystal", "about": "These values are gathered from the members' own records, and the series may have further members that aren't given here. A pair of members is compared in the methods that have both. The methods disagree on it if two put it in opposite orders, each by more than any stated margin, and it's otherwise too close to tell if one is within that margin. Signs are counted likewise. A percentage is null where the mean size is within the margin. Agreement between methods doesn't show that they're right.", "quantities": [{"quantity": "the barrier from the lowest earlier minimum on the surface to the saddle, in eV", "methods_and_checks": ["Plane-wave PAW DFT on slabs in the DFT code, with no zero-point terms. A learned potential proposed the structures, r²SCAN+rVV10 converged them, and any other method is a single point on those. This sort of step missed our check against measurements. Against 3 measured activation energies of hydrides' and HCl's sticking on Si(001) and Ge(001), with zero-point terms added and the lowest of our mechanisms for each, r²SCAN+rVV10 was off by 0.33 eV on average (98% of their mean size), and too low in each. On the same structures the error was 0.26 eV (77%) in HSE06-D3(BJ), 0.21 eV (62%) in rev-vdW-DF2, 0.19 eV (57%) in RPBE. An apparent activation energy of sticking is only a rough measure of the saddle's energy from the gas. RPBE has no dispersion term, so can put a state that dispersion binds, as it does a large adsorbed molecule, far too high. The methods' agreement is therefore also counted without it."], "members": [{"member": "GaAs, at two bonded surface atoms (bare Ga and bare As)", "r²SCAN+rVV10": 1.65, "HSE06-D3(BJ)": 1.58, "rev-vdW-DF2": 1.68, "RPBE": 1.83, "ωB97M-V": 1.77}, {"member": "InP, at two bonded surface atoms (bare In and bare P)", "r²SCAN+rVV10": 1.34, "HSE06-D3(BJ)": 1.31, "rev-vdW-DF2": 1.34, "RPBE": 1.51, "ωB97M-V": 1.58}], "agreement": {"margin": 0.03, "all methods but RPBE": {"on_each_member's_sign": {"agree": 2, "disagree": 0}, "on_each_pair's_order": {"agree": 1, "disagree": 0}}, "all methods": {"on_each_member's_sign": {"agree": 2, "disagree": 0}, "on_each_pair's_order": {"agree": 1, "disagree": 0}}, "HSE06-D3(BJ) against r²SCAN+rVV10": {"on_each_member's_sign": {"agree": 2, "disagree": 0}, "on_each_pair's_order": {"agree": 1, "disagree": 0}, "mean_difference": -0.05, "mean_absolute_difference_as_percent_of_the_mean_size": 3.3, "mean_absolute_difference_in_changes_between_members_as_percent_of_their_mean_size": 12.9}, "rev-vdW-DF2 against r²SCAN+rVV10": {"on_each_member's_sign": {"agree": 2, "disagree": 0}, "on_each_pair's_order": {"agree": 1, "disagree": 0}, "mean_difference": 0.015, "mean_absolute_difference_as_percent_of_the_mean_size": 1.0, "mean_absolute_difference_in_changes_between_members_as_percent_of_their_mean_size": 9.7}, "ωB97M-V against r²SCAN+rVV10": {"on_each_member's_sign": {"agree": 2, "disagree": 0}, "on_each_pair's_order": {"agree": 1, "disagree": 0}, "mean_difference": 0.18, "mean_absolute_difference_as_percent_of_the_mean_size": 12.0, "mean_absolute_difference_in_changes_between_members_as_percent_of_their_mean_size": 38.7}, "RPBE against r²SCAN+rVV10": {"on_each_member's_sign": {"agree": 2, "disagree": 0}, "on_each_pair's_order": {"agree": 1, "disagree": 0}, "mean_difference": 0.175, "mean_absolute_difference_as_percent_of_the_mean_size": 11.7, "mean_absolute_difference_in_changes_between_members_as_percent_of_their_mean_size": 3.2}}}, {"quantity": "the largest rise on the whole way from the reactants to the products, any desorption included, in eV", "methods_and_checks": ["Plane-wave PAW DFT on slabs in the DFT code, with no zero-point terms. A learned potential proposed the structures, r²SCAN+rVV10 converged them, and any other method is a single point on those. This sort of step missed our check against measurements. Against 3 measured activation energies of hydrides' and HCl's sticking on Si(001) and Ge(001), with zero-point terms added and the lowest of our mechanisms for each, r²SCAN+rVV10 was off by 0.33 eV on average (98% of their mean size), and too low in each. On the same structures the error was 0.26 eV (77%) in HSE06-D3(BJ), 0.21 eV (62%) in rev-vdW-DF2, 0.19 eV (57%) in RPBE. An apparent activation energy of sticking is only a rough measure of the saddle's energy from the gas. RPBE has no dispersion term, so can put a state that dispersion binds, as it does a large adsorbed molecule, far too high. The methods' agreement is therefore also counted without it."], "members": [{"member": "GaAs, at two bonded surface atoms (bare Ga and bare As)", "r²SCAN+rVV10": 1.65, "HSE06-D3(BJ)": 1.58, "rev-vdW-DF2": 1.68, "RPBE": 2.1, "ωB97M-V": 1.77}, {"member": "InP, at two bonded surface atoms (bare In and bare P)", "r²SCAN+rVV10": 1.34, "HSE06-D3(BJ)": 1.31, "rev-vdW-DF2": 1.34, "RPBE": 1.74, "ωB97M-V": 1.58}], "agreement": {"margin": 0.03, "all methods but RPBE": {"on_each_member's_sign": {"agree": 2, "disagree": 0}, "on_each_pair's_order": {"agree": 1, "disagree": 0}}, "all methods": {"on_each_member's_sign": {"agree": 2, "disagree": 0}, "on_each_pair's_order": {"agree": 1, "disagree": 0}}, "HSE06-D3(BJ) against r²SCAN+rVV10": {"on_each_member's_sign": {"agree": 2, "disagree": 0}, "on_each_pair's_order": {"agree": 1, "disagree": 0}, "mean_difference": -0.05, "mean_absolute_difference_as_percent_of_the_mean_size": 3.3, "mean_absolute_difference_in_changes_between_members_as_percent_of_their_mean_size": 12.9}, "rev-vdW-DF2 against r²SCAN+rVV10": {"on_each_member's_sign": {"agree": 2, "disagree": 0}, "on_each_pair's_order": {"agree": 1, "disagree": 0}, "mean_difference": 0.015, "mean_absolute_difference_as_percent_of_the_mean_size": 1.0, "mean_absolute_difference_in_changes_between_members_as_percent_of_their_mean_size": 9.7}, "ωB97M-V against r²SCAN+rVV10": {"on_each_member's_sign": {"agree": 2, "disagree": 0}, "on_each_pair's_order": {"agree": 1, "disagree": 0}, "mean_difference": 0.18, "mean_absolute_difference_as_percent_of_the_mean_size": 12.0, "mean_absolute_difference_in_changes_between_members_as_percent_of_their_mean_size": 38.7}, "RPBE against r²SCAN+rVV10": {"on_each_member's_sign": {"agree": 2, "disagree": 0}, "on_each_pair's_order": {"agree": 1, "disagree": 0}, "mean_difference": 0.425, "mean_absolute_difference_as_percent_of_the_mean_size": 28.4, "mean_absolute_difference_in_changes_between_members_as_percent_of_their_mean_size": 16.1}}}, {"quantity": "the saddle's energy from the gas, in eV", "methods_and_checks": ["Plane-wave PAW DFT on slabs in the DFT code, with no zero-point terms. A learned potential proposed the structures, r²SCAN+rVV10 converged them, and any other method is a single point on those. This sort of step missed our check against measurements. Against 3 measured activation energies of hydrides' and HCl's sticking on Si(001) and Ge(001), with zero-point terms added and the lowest of our mechanisms for each, r²SCAN+rVV10 was off by 0.33 eV on average (98% of their mean size), and too low in each. On the same structures the error was 0.26 eV (77%) in HSE06-D3(BJ), 0.21 eV (62%) in rev-vdW-DF2, 0.19 eV (57%) in RPBE. An apparent activation energy of sticking is only a rough measure of the saddle's energy from the gas. RPBE has no dispersion term, so can put a state that dispersion binds, as it does a large adsorbed molecule, far too high. The methods' agreement is therefore also counted without it."], "members": [{"member": "GaAs, at two bonded surface atoms (bare Ga and bare As)", "r²SCAN+rVV10": 1.26, "HSE06-D3(BJ)": 0.99, "rev-vdW-DF2": 1.35, "RPBE": 2.1, "ωB97M-V": 1.29}, {"member": "InP, at two bonded surface atoms (bare In and bare P)", "r²SCAN+rVV10": 0.94, "HSE06-D3(BJ)": 0.74, "rev-vdW-DF2": 1.0, "RPBE": 1.74, "ωB97M-V": 1.08}], "agreement": {"margin": 0.03, "all methods but RPBE": {"on_each_member's_sign": {"agree": 2, "disagree": 0}, "on_each_pair's_order": {"agree": 1, "disagree": 0}}, "all methods": {"on_each_member's_sign": {"agree": 2, "disagree": 0}, "on_each_pair's_order": {"agree": 1, "disagree": 0}}, "HSE06-D3(BJ) against r²SCAN+rVV10": {"on_each_member's_sign": {"agree": 2, "disagree": 0}, "on_each_pair's_order": {"agree": 1, "disagree": 0}, "mean_difference": -0.235, "mean_absolute_difference_as_percent_of_the_mean_size": 21.4, "mean_absolute_difference_in_changes_between_members_as_percent_of_their_mean_size": 21.9}, "rev-vdW-DF2 against r²SCAN+rVV10": {"on_each_member's_sign": {"agree": 2, "disagree": 0}, "on_each_pair's_order": {"agree": 1, "disagree": 0}, "mean_difference": 0.075, "mean_absolute_difference_as_percent_of_the_mean_size": 6.8, "mean_absolute_difference_in_changes_between_members_as_percent_of_their_mean_size": 9.4}, "ωB97M-V against r²SCAN+rVV10": {"on_each_member's_sign": {"agree": 2, "disagree": 0}, "on_each_pair's_order": {"agree": 1, "disagree": 0}, "mean_difference": 0.085, "mean_absolute_difference_as_percent_of_the_mean_size": 7.7, "mean_absolute_difference_in_changes_between_members_as_percent_of_their_mean_size": 34.4}, "RPBE against r²SCAN+rVV10": {"on_each_member's_sign": {"agree": 2, "disagree": 0}, "on_each_pair's_order": {"agree": 1, "disagree": 0}, "mean_difference": 0.82, "mean_absolute_difference_as_percent_of_the_mean_size": 74.5, "mean_absolute_difference_in_changes_between_members_as_percent_of_their_mean_size": 12.5}}}, {"quantity": "the adsorption energy, in eV", "methods_and_checks": ["Plane-wave PAW DFT on slabs in the DFT code, with no zero-point terms. A learned potential proposed the structures, r²SCAN+rVV10 converged them, and any other method is a single point on those. This sort of step missed our check against measurements. Against 3 measured activation energies of hydrides' and HCl's sticking on Si(001) and Ge(001), with zero-point terms added and the lowest of our mechanisms for each, r²SCAN+rVV10 was off by 0.33 eV on average (98% of their mean size), and too low in each. On the same structures the error was 0.26 eV (77%) in HSE06-D3(BJ), 0.21 eV (62%) in rev-vdW-DF2, 0.19 eV (57%) in RPBE. An apparent activation energy of sticking is only a rough measure of the saddle's energy from the gas. RPBE has no dispersion term, so can put a state that dispersion binds, as it does a large adsorbed molecule, far too high. The methods' agreement is therefore also counted without it."], "members": [{"member": "GaAs, at two bonded surface atoms (bare Ga and bare As)", "r²SCAN+rVV10": -0.39, "HSE06-D3(BJ)": -0.58, "rev-vdW-DF2": -0.33, "RPBE": 0.27, "ωB97M-V": -0.48}, {"member": "InP, at two bonded surface atoms (bare In and bare P)", "r²SCAN+rVV10": -0.4, "HSE06-D3(BJ)": -0.57, "rev-vdW-DF2": -0.34, "RPBE": 0.23, "ωB97M-V": -0.49}], "agreement": {"margin": 0.03, "all methods but RPBE": {"on_each_member's_sign": {"agree": 2, "disagree": 0}, "on_each_pair's_order": {"agree": 0, "disagree": 0, "too_close_to_tell": 1}}, "all methods": {"on_each_member's_sign": {"agree": 0, "disagree": 2}, "on_each_pair's_order": {"agree": 0, "disagree": 0, "too_close_to_tell": 1}}, "HSE06-D3(BJ) against r²SCAN+rVV10": {"on_each_member's_sign": {"agree": 2, "disagree": 0}, "on_each_pair's_order": {"agree": 0, "disagree": 0, "too_close_to_tell": 1}, "mean_difference": -0.18, "mean_absolute_difference_as_percent_of_the_mean_size": 45.6, "mean_absolute_difference_in_changes_between_members_as_percent_of_their_mean_size": null}, "rev-vdW-DF2 against r²SCAN+rVV10": {"on_each_member's_sign": {"agree": 2, "disagree": 0}, "on_each_pair's_order": {"agree": 0, "disagree": 0, "too_close_to_tell": 1}, "mean_difference": 0.06, "mean_absolute_difference_as_percent_of_the_mean_size": 15.2, "mean_absolute_difference_in_changes_between_members_as_percent_of_their_mean_size": null}, "ωB97M-V against r²SCAN+rVV10": {"on_each_member's_sign": {"agree": 2, "disagree": 0}, "on_each_pair's_order": {"agree": 0, "disagree": 0, "too_close_to_tell": 1}, "mean_difference": -0.09, "mean_absolute_difference_as_percent_of_the_mean_size": 22.8, "mean_absolute_difference_in_changes_between_members_as_percent_of_their_mean_size": null}, "RPBE against r²SCAN+rVV10": {"on_each_member's_sign": {"agree": 0, "disagree": 2}, "on_each_pair's_order": {"agree": 0, "disagree": 0, "too_close_to_tell": 1}, "mean_difference": 0.645, "mean_absolute_difference_as_percent_of_the_mean_size": 163.3, "mean_absolute_difference_in_changes_between_members_as_percent_of_their_mean_size": null}}}, {"quantity": "the reaction energy, in eV", "methods_and_checks": ["Plane-wave PAW DFT on slabs in the DFT code, with no zero-point terms. A learned potential proposed the structures, r²SCAN+rVV10 converged them, and any other method is a single point on those. This sort of step missed our check against measurements. Against 3 measured activation energies of hydrides' and HCl's sticking on Si(001) and Ge(001), with zero-point terms added and the lowest of our mechanisms for each, r²SCAN+rVV10 was off by 0.33 eV on average (98% of their mean size), and too low in each. On the same structures the error was 0.26 eV (77%) in HSE06-D3(BJ), 0.21 eV (62%) in rev-vdW-DF2, 0.19 eV (57%) in RPBE. An apparent activation energy of sticking is only a rough measure of the saddle's energy from the gas. RPBE has no dispersion term, so can put a state that dispersion binds, as it does a large adsorbed molecule, far too high. The methods' agreement is therefore also counted without it."], "members": [{"member": "GaAs, at two bonded surface atoms (bare Ga and bare As)", "r²SCAN+rVV10": -0.33, "HSE06-D3(BJ)": -0.57, "rev-vdW-DF2": -0.13, "RPBE": 0.57, "ωB97M-V": -0.39}, {"member": "InP, at two bonded surface atoms (bare In and bare P)", "r²SCAN+rVV10": -0.59, "HSE06-D3(BJ)": -0.83, "rev-vdW-DF2": -0.43, "RPBE": 0.22, "ωB97M-V": -0.68}], "agreement": {"margin": 0.03, "all methods but RPBE": {"on_each_member's_sign": {"agree": 2, "disagree": 0}, "on_each_pair's_order": {"agree": 1, "disagree": 0}}, "all methods": {"on_each_member's_sign": {"agree": 0, "disagree": 2}, "on_each_pair's_order": {"agree": 1, "disagree": 0}}, "HSE06-D3(BJ) against r²SCAN+rVV10": {"on_each_member's_sign": {"agree": 2, "disagree": 0}, "on_each_pair's_order": {"agree": 1, "disagree": 0}, "mean_difference": -0.24, "mean_absolute_difference_as_percent_of_the_mean_size": 52.2, "mean_absolute_difference_in_changes_between_members_as_percent_of_their_mean_size": 0.0}, "rev-vdW-DF2 against r²SCAN+rVV10": {"on_each_member's_sign": {"agree": 2, "disagree": 0}, "on_each_pair's_order": {"agree": 1, "disagree": 0}, "mean_difference": 0.18, "mean_absolute_difference_as_percent_of_the_mean_size": 39.1, "mean_absolute_difference_in_changes_between_members_as_percent_of_their_mean_size": 15.4}, "ωB97M-V against r²SCAN+rVV10": {"on_each_member's_sign": {"agree": 2, "disagree": 0}, "on_each_pair's_order": {"agree": 1, "disagree": 0}, "mean_difference": -0.075, "mean_absolute_difference_as_percent_of_the_mean_size": 16.3, "mean_absolute_difference_in_changes_between_members_as_percent_of_their_mean_size": 11.5}, "RPBE against r²SCAN+rVV10": {"on_each_member's_sign": {"agree": 0, "disagree": 2}, "on_each_pair's_order": {"agree": 1, "disagree": 0}, "mean_difference": 0.855, "mean_absolute_difference_as_percent_of_the_mean_size": 185.9, "mean_absolute_difference_in_changes_between_members_as_percent_of_their_mean_size": 34.6}}}]}